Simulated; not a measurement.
{"material": "amorphous Tm₀.₇B₀.₃O₁.₅ on 4H-SiC", "family": "amorphous insulators on GaN and silicon carbide", "design": {"channel": "4H-SiC", "host": "Tm", "guest": "B", "share": 0.3, "nitrogen": 0}, "what": "one periodic stack of amorphous Tm₀.₇B₀.₃O₁.₅ and 4H-SiC(0001), with two interfaces", "formula": "Tm28B12C120H24O72Si120", "method": "Quenched from the melt with the learned potential PET-MAD, and partly relaxed in r²SCAN (our DFT code) with the channel's inner planes held. The barriers use this stack's line-up, HSE06 edges for the channel, and dielectric-dependent PBE0 edges for the vibrating glass. The channel is two mirrored halves, whose backs are capped with hydrogen and face each other across a gap.", "check_against_measurements": {"summary": "Barriers for holes were compared with 18 photoemission values from three groups, mostly of simple oxides on GaN. A change of insulator within one group's values was 0.63 eV off, against 1.03 eV for predicting no change, but among the metal oxides alone it was hardly better than predicting no change. Barriers for electrons failed the same check (1.6 eV off, no better than no change), and oxynitrides, the interface's own dipole and the other properties are unchecked.", "properties": {"barrier for holes": {"bar": "missed, with an error in a change of 0.63 eV, where 0.5 was allowed and predicting no change gives 1.03", "least_change_taken_as_resolved": "0.65 eV"}}, "failed": {"barrier for electrons": "an error in a change of 1.63 eV, against a bar of 0.50 and 1.60 for predicting no change"}}, "known_limit": "Against 12 measured cases on GaN and SiC, ten of this method's conduction edges were within about 0.8 eV, as often high as low. MgO's was about 3 eV too low, and that of an oxide of Al and Ti 1.5 eV too high. So a change in the barrier for electrons between insulators was no better than predicting none. Where our DFT code holds a lanthanide's 4f shell in the core, it uses pslibrary's PAW files with an added f projector. That projector was set by agreement with VASP, so a repeat in VASP isn't wholly independent.", "caveats": ["The learned potential treated Tm as Lu. DFT has Tm with its 4f shell in the core, so the edges leave out any 4f levels.", "By our own rule, a cell is partly crystallised if its cations' strongest Bragg peak is over half a perfect crystal's. Glassy ones have 0.15 to 0.4 of it, and some lie between.", "The hybrid's gaps of these glasses can miss those of real films by about 2 eV either way. Silica's is 9.9 eV against a measured 8.9 (Afanas'ev and Stesmans, 2000), and MgO's barriers on GaN are 2.3 eV for holes and 0.1 for electrons, against a measured 1.2 and 2.8 (Supardan and colleagues, 2019)."], "quench_ps": 13.8, "partly_crystallised": false, "strongest_bragg_peak_of_the_cations": 0.248, "barriers_ev": {"electrons": 1.19, "holes": 2.184}, "r2scan_gap_at_one_k_point_ev": 2.957, "largest_force_left_ev_angstrom": 0.065, "structure_from_learned_potential": {"lattice_angstrom": [[9.228, 5.328, 0.0], [-9.228, 5.328, 0.0], [0.0, 0.0, 43.821]], "sites_fractional": [["Si", 0.0048, 0.5013, 0.6266], ["Si", 0.168, 0.837, 0.6252], ["Si", 0.002, 0.0052, 0.6253], ["Si", 0.1707, 0.3418, 0.6252], ["Si", 0.3407, 0.6802, 0.6263], ["Si", 0.3323, 0.1717, 0.6268], ["Si", 0.5006, 0.5059, 0.6269], ["Si", 0.6709, 0.8378, 0.6244], ["Si", 0.4986, 0.0117, 0.6251], ["Si", 0.67, 0.3397, 0.624], ["Si", 0.8316, 0.6621, 0.6238], ["Si", 0.8333, 0.1678, 0.6266], ["C", 0.1688, 0.6702, 0.6118], ["C", 0.331, 0.0051, 0.6108], ["C", 0.1682, 0.172, 0.6113], ["C", 0.3377, 0.5092, 0.6117], ["C", 0.5054, 0.8441, 0.6114], ["C", 0.5008, 0.3382, 0.6122], ["C", 0.6674, 0.6681, 0.6111], ["C", 0.8358, 0.0039, 0.6109], ["C", 0.6687, 0.1726, 0.6112], ["C", 0.8383, 0.5015, 0.6104], ["C", 0.9983, 0.834, 0.612], ["C", 0.0005, 0.3347, 0.6115], ["Si", 0.1669, 0.6669, 0.5683], ["Si", 0.3328, 0.0009, 0.5679], ["Si", 0.1669, 0.1676, 0.5681], ["Si", 0.3343, 0.5018, 0.5683], ["Si", 0.5007, 0.8353, 0.5681], ["Si", 0.4996, 0.3341, 0.5683], ["Si", 0.6662, 0.6664, 0.5678], ["Si", 0.8339, 0.0011, 0.5679], ["Si", 0.6672, 0.1676, 0.5679], ["Si", 0.8346, 0.5, 0.5675], ["Si", 0.9996, 0.8334, 0.5681], ["Si", 0.9998, 0.3333, 0.5683], ["C", 0.1667, 0.5, 0.5537], ["C", 0.3333, 0.8333, 0.5537], ["C", 0.1667, 1.0, 0.5537], ["C", 0.3333, 0.3333, 0.5537], ["C", 0.5, 0.6667, 0.5537], ["C", 0.5, 0.1667, 0.5537], ["C", 0.6667, 0.5, 0.5537], ["C", 0.8333, 0.8333, 0.5537], ["C", 0.6667, 1.0, 0.5537], ["C", 0.8333, 0.3333, 0.5537], ["C", 0.0, 0.6667, 0.5537], ["C", 0.0, 0.1667, 0.5537], ["Si", 0.1667, 0.5, 0.5105], ["Si", 0.3333, 0.8333, 0.5105], ["Si", 0.1667, 1.0, 0.5105], ["Si", 0.3333, 0.3333, 0.5105], ["Si", 0.5, 0.6667, 0.5105], ["Si", 0.5, 0.1667, 0.5105], ["Si", 0.6667, 0.5, 0.5105], ["Si", 0.8333, 0.8333, 0.5105], ["Si", 0.6667, 1.0, 0.5105], ["Si", 0.8333, 0.3333, 0.5105], ["Si", 0.0, 0.6667, 0.5105], ["Si", 0.0, 0.1667, 0.5105], ["C", 0.1667, 0.6667, 0.4961], ["C", 0.3333, 0.0, 0.4961], ["C", 0.1667, 0.1667, 0.4961], ["C", 0.3333, 0.5, 0.4961], ["C", 0.5, 0.8333, 0.4961], ["C", 0.5, 0.3333, 0.4961], ["C", 0.6667, 0.6667, 0.4961], ["C", 0.8333, 0.0, 0.4961], ["C", 0.6667, 0.1667, 0.4961], ["C", 0.8333, 0.5, 0.4961], ["C", 0.0, 0.8333, 0.4961], ["C", 0.0, 0.3333, 0.4961], ["Si", 0.1667, 0.6667, 0.453], ["Si", 0.3333, 0.0, 0.453], ["Si", 0.1667, 0.1667, 0.453], ["Si", 0.3333, 0.5, 0.453], ["Si", 0.5, 0.8333, 0.453], ["Si", 0.5, 0.3333, 0.453], ["Si", 0.6667, 0.6667, 0.453], ["Si", 0.8333, 0.0, 0.453], ["Si", 0.6667, 0.1667, 0.453], ["Si", 0.8333, 0.5, 0.453], ["Si", 0.0, 0.8333, 0.453], ["Si", 0.0, 0.3333, 0.453], ["C", 1.0, 0.5, 0.4388], ["C", 0.1667, 0.8333, 0.4388], ["C", 0.0, 0.0, 0.4388], ["C", 0.1667, 0.3333, 0.4388], ["C", 0.3333, 0.6667, 0.4388], ["C", 0.3333, 0.1667, 0.4388], ["C", 0.5, 0.5, 0.4388], ["C", 0.6667, 0.8333, 0.4388], ["C", 0.5, 1.0, 0.4388], ["C", 0.6667, 0.3333, 0.4388], ["C", 0.8333, 0.6667, 0.4388], ["C", 0.8333, 0.1667, 0.4388], ["Si", 1.0, 0.5, 0.3955], ["Si", 0.1667, 0.8333, 0.3955], ["Si", 0.0, 0.0, 0.3955], ["Si", 0.1667, 0.3333, 0.3955], ["Si", 0.3333, 0.6667, 0.3955], ["Si", 0.3333, 0.1667, 0.3955], ["Si", 0.5, 0.5, 0.3955], ["Si", 0.6667, 0.8333, 0.3955], ["Si", 0.5, 1.0, 0.3955], ["Si", 0.6667, 0.3333, 0.3955], ["Si", 0.8333, 0.6667, 0.3955], ["Si", 0.8333, 0.1667, 0.3955], ["C", 0.1667, 0.6667, 0.3811], ["C", 0.3333, 0.0, 0.3811], ["C", 0.1667, 0.1667, 0.3811], ["C", 0.3333, 0.5, 0.3811], ["C", 0.5, 0.8333, 0.3811], ["C", 0.5, 0.3333, 0.3811], ["C", 0.6667, 0.6667, 0.3811], ["C", 0.8333, 0.0, 0.3811], ["C", 0.6667, 0.1667, 0.3811], ["C", 0.8333, 0.5, 0.3811], ["C", 0.0, 0.8333, 0.3811], ["C", 0.0, 0.3333, 0.3811], ["H", 0.1667, 0.6667, 0.3567], ["H", 0.3333, 0.0, 0.3567], ["H", 0.1667, 0.1667, 0.3567], ["H", 0.3333, 0.5, 0.3567], ["H", 0.5, 0.8333, 0.3567], ["H", 0.5, 0.3333, 0.3567], ["H", 0.6667, 0.6667, 0.3567], ["H", 0.8333, 0.0, 0.3567], ["H", 0.6667, 0.1667, 0.3567], ["H", 0.8333, 0.5, 0.3567], ["H", 0.0, 0.8333, 0.3567], ["H", 0.0, 0.3333, 0.3567], ["Si", 0.9982, 0.4977, 0.0039], ["Si", 0.1658, 0.8343, 0.9983], ["Si", 0.9953, 0.9964, 0.9982], ["Si", 0.1609, 0.3311, 0.9992], ["Si", 0.332, 0.6689, 0.9999], ["Si", 0.326, 0.1601, 0.9989], ["Si", 0.5008, 0.5003, 0.9995], ["Si", 0.6669, 0.8315, 0.9993], ["Si", 0.5007, 0.9993, 0.9986], ["Si", 0.671, 0.336, 0.0014], ["Si", 0.8373, 0.6618, 0.0021], ["Si", 0.8298, 0.1631, 0.0002], ["C", 0.1658, 0.6676, 0.0144], ["C", 0.3332, 0.9984, 0.0136], ["C", 0.1627, 0.1646, 0.0133], ["C", 0.3326, 0.4993, 0.013], ["C", 0.5011, 0.8331, 0.0139], ["C", 0.4982, 0.331, 0.0127], ["C", 0.6685, 0.665, 0.0135], ["C", 0.8309, 0.9976, 0.0141], ["C", 0.6651, 0.1664, 0.014], ["C", 0.8328, 0.4981, 0.0173], ["C", 0.9997, 0.8325, 0.0139], ["C", 0.997, 0.3297, 0.0151], ["Si", 0.1671, 0.6677, 0.0576], ["Si", 0.3333, 0.9996, 0.0569], ["Si", 0.1657, 0.1661, 0.0568], ["Si", 0.3332, 0.4998, 0.0569], ["Si", 0.5003, 0.8336, 0.0572], ["Si", 0.4993, 0.3326, 0.057], ["Si", 0.6669, 0.6666, 0.0574], ["Si", 0.833, 0.9995, 0.0572], ["Si", 0.6661, 0.1663, 0.0574], ["Si", 0.833, 0.4997, 0.0591], ["Si", 0.0004, 0.8336, 0.0572], ["Si", 0.9995, 0.3321, 0.0579], ["C", 0.1667, 0.5, 0.0717], ["C", 0.3333, 0.8333, 0.0717], ["C", 0.1667, 1.0, 0.0717], ["C", 0.3333, 0.3333, 0.0717], ["C", 0.5, 0.6667, 0.0717], ["C", 0.5, 0.1667, 0.0717], ["C", 0.6667, 0.5, 0.0717], ["C", 0.8333, 0.8333, 0.0717], ["C", 0.6667, 1.0, 0.0717], ["C", 0.8333, 0.3333, 0.0717], ["C", 0.0, 0.6667, 0.0717], ["C", 0.0, 0.1667, 0.0717], ["Si", 0.1667, 0.5, 0.1149], ["Si", 0.3333, 0.8333, 0.1149], ["Si", 0.1667, 1.0, 0.1149], ["Si", 0.3333, 0.3333, 0.1149], ["Si", 0.5, 0.6667, 0.1149], ["Si", 0.5, 0.1667, 0.1149], ["Si", 0.6667, 0.5, 0.1149], ["Si", 0.8333, 0.8333, 0.1149], ["Si", 0.6667, 1.0, 0.1149], ["Si", 0.8333, 0.3333, 0.1149], ["Si", 0.0, 0.6667, 0.1149], ["Si", 0.0, 0.1667, 0.1149], ["C", 0.1667, 0.6667, 0.1293], ["C", 0.3333, 0.0, 0.1293], ["C", 0.1667, 0.1667, 0.1293], ["C", 0.3333, 0.5, 0.1293], ["C", 0.5, 0.8333, 0.1293], ["C", 0.5, 0.3333, 0.1293], ["C", 0.6667, 0.6667, 0.1293], ["C", 0.8333, 0.0, 0.1293], ["C", 0.6667, 0.1667, 0.1293], ["C", 0.8333, 0.5, 0.1293], ["C", 0.0, 0.8333, 0.1293], ["C", 0.0, 0.3333, 0.1293], ["Si", 0.1667, 0.6667, 0.1724], ["Si", 0.3333, 0.0, 0.1724], ["Si", 0.1667, 0.1667, 0.1724], ["Si", 0.3333, 0.5, 0.1724], ["Si", 0.5, 0.8333, 0.1724], ["Si", 0.5, 0.3333, 0.1724], ["Si", 0.6667, 0.6667, 0.1724], ["Si", 0.8333, 0.0, 0.1724], ["Si", 0.6667, 0.1667, 0.1724], ["Si", 0.8333, 0.5, 0.1724], ["Si", 0.0, 0.8333, 0.1724], ["Si", 0.0, 0.3333, 0.1724], ["C", 1.0, 0.5, 0.1866], ["C", 0.1667, 0.8333, 0.1866], ["C", 0.0, 0.0, 0.1866], ["C", 0.1667, 0.3333, 0.1866], ["C", 0.3333, 0.6667, 0.1866], ["C", 0.3333, 0.1667, 0.1866], ["C", 0.5, 0.5, 0.1866], ["C", 0.6667, 0.8333, 0.1866], ["C", 0.5, 1.0, 0.1866], ["C", 0.6667, 0.3333, 0.1866], ["C", 0.8333, 0.6667, 0.1866], ["C", 0.8333, 0.1667, 0.1866], ["Si", 1.0, 0.5, 0.2298], ["Si", 0.1667, 0.8333, 0.2298], ["Si", 0.0, 0.0, 0.2298], ["Si", 0.1667, 0.3333, 0.2298], ["Si", 0.3333, 0.6667, 0.2298], ["Si", 0.3333, 0.1667, 0.2298], ["Si", 0.5, 0.5, 0.2298], ["Si", 0.6667, 0.8333, 0.2298], ["Si", 0.5, 1.0, 0.2298], ["Si", 0.6667, 0.3333, 0.2298], ["Si", 0.8333, 0.6667, 0.2298], ["Si", 0.8333, 0.1667, 0.2298], ["C", 0.1667, 0.6667, 0.2442], ["C", 0.3333, 0.0, 0.2442], ["C", 0.1667, 0.1667, 0.2442], ["C", 0.3333, 0.5, 0.2442], ["C", 0.5, 0.8333, 0.2442], ["C", 0.5, 0.3333, 0.2442], ["C", 0.6667, 0.6667, 0.2442], ["C", 0.8333, 0.0, 0.2442], ["C", 0.6667, 0.1667, 0.2442], ["C", 0.8333, 0.5, 0.2442], ["C", 0.0, 0.8333, 0.2442], ["C", 0.0, 0.3333, 0.2442], ["H", 0.1667, 0.6667, 0.2686], ["H", 0.3333, 0.0, 0.2686], ["H", 0.1667, 0.1667, 0.2686], ["H", 0.3333, 0.5, 0.2686], ["H", 0.5, 0.8333, 0.2686], ["H", 0.5, 0.3333, 0.2686], ["H", 0.6667, 0.6667, 0.2686], ["H", 0.8333, 0.0, 0.2686], ["H", 0.6667, 0.1667, 0.2686], ["H", 0.8333, 0.5, 0.2686], ["H", 0.0, 0.8333, 0.2686], ["H", 0.0, 0.3333, 0.2686], ["O", 0.7823, 0.4815, 0.7073], ["O", 0.0804, 0.4879, 0.7838], ["B", 0.151, 0.8729, 0.691], ["Tm", 0.5754, 0.9301, 0.6887], ["O", 0.9533, 0.6111, 0.7705], ["B", 0.7457, 0.4167, 0.9056], ["O", 0.3158, 0.1537, 0.9616], ["Tm", 0.8441, 0.8305, 0.692], ["O", 0.5088, 0.4751, 0.7604], ["O", 0.3676, 0.3711, 0.9071], ["O", 0.713, 0.4111, 0.802], ["Tm", 0.6822, 0.1754, 0.7617], ["O", 0.9334, 0.7079, 0.8403], ["O", 0.0067, 0.4936, 0.6643], ["O", 0.4929, 0.1845, 0.7549], ["O", 0.1453, 0.3407, 0.9621], ["O", 0.0048, 0.006, 0.6628], ["O", 0.414, 0.575, 0.7098], ["O", 0.619, 0.7641, 0.8965], ["Tm", 0.1998, 0.5323, 0.863], ["O", 0.2734, 0.3031, 0.7708], ["O", 0.6569, 0.1436, 0.7141], ["O", 0.372, 0.6964, 0.9012], ["O", 0.7068, 0.2731, 0.8994], ["O", 0.1361, 0.0768, 0.8726], ["B", 0.7614, 0.4984, 0.6777], ["O", 0.6151, 0.5417, 0.8299], ["B", 0.4371, 0.8881, 0.7572], ["Tm", 0.958, 0.5345, 0.8194], ["Tm", 0.4011, 0.4789, 0.8075], ["O", 0.55, 0.0146, 0.9003], ["O", 0.4193, 0.664, 0.7882], ["O", 0.1719, 0.8414, 0.6623], ["B", 0.3828, 0.3561, 0.749], ["O", 0.8136, 0.6303, 0.6621], ["O", 0.5594, 0.9485, 0.776], ["O", 0.8738, 0.4872, 0.9218], ["Tm", 0.2071, 0.5453, 0.695], ["Tm", 0.9882, 0.1687, 0.8543], ["O", 0.1387, 0.4472, 0.9058], ["O", 0.3175, 0.8779, 0.7715], ["Tm", 0.8704, 0.322, 0.6984], ["Tm", 0.4828, 0.3105, 0.9356], ["O", 0.7663, 0.7478, 0.7667], ["B", 0.0106, 0.516, 0.758], ["B", 0.489, 0.7313, 0.8826], ["O", 0.507, 0.5128, 0.6647], ["O", 0.4627, 0.2994, 0.8198], ["Tm", 0.9564, 0.3192, 0.9292], ["Tm", 0.3319, 0.1011, 0.79], ["Tm", 0.0884, 0.9629, 0.9221], ["Tm", 0.7689, 0.7389, 0.8586], ["Tm", 0.3433, 0.2566, 0.8664], ["Tm", 0.7067, 0.9925, 0.9279], ["Tm", 0.3142, 0.5038, 0.9339], ["Tm", 0.153, 0.1915, 0.6933], ["B", 0.8523, 0.0143, 0.7346], ["O", 0.1035, 0.5925, 0.7324], ["Tm", 0.7378, 0.5422, 0.7532], ["O", 0.328, 0.1792, 0.664], ["B", 0.8506, 0.4987, 0.9542], ["O", 0.2588, 0.9692, 0.7101], ["O", 0.8481, 0.0873, 0.7597], ["O", 0.6705, 0.8234, 0.9615], ["O", 0.1851, 0.6949, 0.8361], ["O", 0.8882, 0.131, 0.9017], ["O", 0.9841, 0.3846, 0.8484], ["O", 0.9695, 0.4884, 0.9668], ["O", 0.1683, 0.8427, 0.9612], ["O", 0.3613, 0.2959, 0.7208], ["O", 0.4673, 0.7176, 0.8519], ["B", 0.5212, 0.5697, 0.6937], ["O", 0.5086, 0.9959, 0.9613], ["O", 0.6847, 0.3635, 0.6624], ["O", 0.9781, 0.0248, 0.7247], ["O", 0.355, 0.7064, 0.6631], ["O", 0.4936, 0.0352, 0.662], ["O", 0.7262, 0.9133, 0.7207], ["O", 0.0182, 0.7945, 0.705], ["O", 0.2586, 0.3828, 0.8453], ["O", 0.6783, 0.8348, 0.6617], ["O", 0.4384, 0.8333, 0.7294], ["O", 0.5081, 0.5055, 0.9612], ["Tm", 0.7175, 0.6852, 0.9322], ["O", 0.6507, 0.6304, 0.7098], ["Tm", 0.3336, 0.8463, 0.9308], ["Tm", 0.9128, 0.9489, 0.7932], ["O", 0.1805, 0.3565, 0.6622], ["O", 0.1074, 0.9487, 0.7832], ["O", 0.0693, 0.3206, 0.716], ["O", 0.8204, 0.1567, 0.9629], ["O", 0.028, 0.1704, 0.8067], ["Tm", 0.0587, 0.2924, 0.767], ["B", 0.5656, 0.1468, 0.8967], ["B", 0.6056, 0.4167, 0.8179], ["O", 0.8871, 0.8074, 0.903], ["O", 0.8436, 0.6298, 0.9639], ["O", 0.8804, 0.3692, 0.7503], ["O", 0.82, 0.1574, 0.6637], ["O", 0.4534, 0.1722, 0.8959], ["O", 0.7013, 0.3691, 0.9634], ["Tm", 0.463, 0.1682, 0.702], ["O", 0.3494, 0.9973, 0.8296], ["Tm", 0.1481, 0.8715, 0.8537], ["O", 0.6645, 0.4802, 0.9034], ["Tm", 0.1147, 0.8062, 0.7491], ["Tm", 0.5583, 0.7142, 0.7491], ["Tm", 0.3975, 0.8223, 0.8166], ["O", 0.8384, 0.9369, 0.8384], ["O", 0.1945, 0.8633, 0.8994], ["O", 0.3269, 0.6765, 0.9628], ["O", 0.9836, 0.9833, 0.9616]]}, "structure_after_r2scan": {"lattice_angstrom": [[9.228, 5.328, 0.0], [-9.228, 5.328, 0.0], [0.0, 0.0, 43.821]], "sites_fractional": [["Si", 0.0036, 0.4994, 0.6265], ["Si", 0.167, 0.8352, 0.6252], ["Si", 0.0005, 0.0029, 0.6252], ["Si", 0.1695, 0.3402, 0.6251], ["Si", 0.3397, 0.6781, 0.6263], ["Si", 0.3312, 0.1694, 0.6267], ["Si", 0.4994, 0.5037, 0.6266], ["Si", 0.6702, 0.836, 0.6243], ["Si", 0.4982, 0.0099, 0.625], ["Si", 0.6688, 0.3375, 0.6237], ["Si", 0.8306, 0.6605, 0.6235], ["Si", 0.8327, 0.1662, 0.6263], ["C", 0.168, 0.6688, 0.6118], ["C", 0.3303, 0.0031, 0.6108], ["C", 0.1672, 0.1704, 0.6114], ["C", 0.3367, 0.5075, 0.6116], ["C", 0.5046, 0.8423, 0.6114], ["C", 0.4998, 0.3364, 0.6121], ["C", 0.6665, 0.6665, 0.611], ["C", 0.835, 0.0022, 0.6107], ["C", 0.668, 0.1711, 0.6109], ["C", 0.8373, 0.5, 0.6103], ["C", 0.9978, 0.8324, 0.6119], ["C", 1.0, 0.3335, 0.6113], ["Si", 0.1668, 0.6665, 0.5684], ["Si", 0.3327, 0.0006, 0.568], ["Si", 0.1666, 0.1672, 0.5682], ["Si", 0.3341, 0.5016, 0.5684], ["Si", 0.5007, 0.8351, 0.5682], ["Si", 0.4993, 0.3336, 0.5684], ["Si", 0.6661, 0.6662, 0.5678], ["Si", 0.8338, 0.0008, 0.5679], ["Si", 0.6671, 0.1674, 0.5679], ["Si", 0.8346, 0.4997, 0.5675], ["Si", 0.9994, 0.833, 0.5681], ["Si", 0.9997, 0.3331, 0.5683], ["C", 0.1667, 0.5, 0.5537], ["C", 0.3333, 0.8333, 0.5537], ["C", 0.1667, 1.0, 0.5537], ["C", 0.3333, 0.3333, 0.5537], ["C", 0.5, 0.6667, 0.5537], ["C", 0.5, 0.1667, 0.5537], ["C", 0.6667, 0.5, 0.5537], ["C", 0.8333, 0.8333, 0.5537], ["C", 0.6667, 1.0, 0.5537], ["C", 0.8333, 0.3333, 0.5537], ["C", 0.0, 0.6667, 0.5537], ["C", 0.0, 0.1667, 0.5537], ["Si", 0.1667, 0.5, 0.5105], ["Si", 0.3333, 0.8333, 0.5105], ["Si", 0.1667, 1.0, 0.5105], ["Si", 0.3333, 0.3333, 0.5105], ["Si", 0.5, 0.6667, 0.5105], ["Si", 0.5, 0.1667, 0.5105], ["Si", 0.6667, 0.5, 0.5105], ["Si", 0.8333, 0.8333, 0.5105], ["Si", 0.6667, 1.0, 0.5105], ["Si", 0.8333, 0.3333, 0.5105], ["Si", 0.0, 0.6667, 0.5105], ["Si", 0.0, 0.1667, 0.5105], ["C", 0.1667, 0.6667, 0.4961], ["C", 0.3333, 0.0, 0.4961], ["C", 0.1667, 0.1667, 0.4961], ["C", 0.3333, 0.5, 0.4961], ["C", 0.5, 0.8333, 0.4961], ["C", 0.5, 0.3333, 0.4961], ["C", 0.6667, 0.6667, 0.4961], ["C", 0.8333, 0.0, 0.4961], ["C", 0.6667, 0.1667, 0.4961], ["C", 0.8333, 0.5, 0.4961], ["C", 0.0, 0.8333, 0.4961], ["C", 0.0, 0.3333, 0.4961], ["Si", 0.1667, 0.6667, 0.453], ["Si", 0.3333, 0.0, 0.453], ["Si", 0.1667, 0.1667, 0.453], ["Si", 0.3333, 0.5, 0.453], ["Si", 0.5, 0.8333, 0.453], ["Si", 0.5, 0.3333, 0.453], ["Si", 0.6667, 0.6667, 0.453], ["Si", 0.8333, 0.0, 0.453], ["Si", 0.6667, 0.1667, 0.453], ["Si", 0.8333, 0.5, 0.453], ["Si", 0.0, 0.8333, 0.453], ["Si", 0.0, 0.3333, 0.453], ["C", 1.0, 0.5, 0.4388], ["C", 0.1667, 0.8333, 0.4388], ["C", 0.0, 0.0, 0.4388], ["C", 0.1667, 0.3333, 0.4388], ["C", 0.3333, 0.6667, 0.4388], ["C", 0.3333, 0.1667, 0.4388], ["C", 0.5, 0.5, 0.4388], ["C", 0.6667, 0.8333, 0.4388], ["C", 0.5, 1.0, 0.4388], ["C", 0.6667, 0.3333, 0.4388], ["C", 0.8333, 0.6667, 0.4388], ["C", 0.8333, 0.1667, 0.4388], ["Si", 1.0, 0.5, 0.3955], ["Si", 0.1667, 0.8333, 0.3955], ["Si", 0.0, 0.0, 0.3955], ["Si", 0.1667, 0.3333, 0.3955], ["Si", 0.3333, 0.6667, 0.3955], ["Si", 0.3333, 0.1667, 0.3955], ["Si", 0.5, 0.5, 0.3955], ["Si", 0.6667, 0.8333, 0.3955], ["Si", 0.5, 1.0, 0.3955], ["Si", 0.6667, 0.3333, 0.3955], ["Si", 0.8333, 0.6667, 0.3955], ["Si", 0.8333, 0.1667, 0.3955], ["C", 0.1667, 0.6667, 0.3811], ["C", 0.3333, 0.0, 0.3811], ["C", 0.1667, 0.1667, 0.3811], ["C", 0.3333, 0.5, 0.3811], ["C", 0.5, 0.8333, 0.3811], ["C", 0.5, 0.3333, 0.3811], ["C", 0.6667, 0.6667, 0.3811], ["C", 0.8333, 0.0, 0.3811], ["C", 0.6667, 0.1667, 0.3811], ["C", 0.8333, 0.5, 0.3811], ["C", 0.0, 0.8333, 0.3811], ["C", 0.0, 0.3333, 0.3811], ["H", 0.1667, 0.6667, 0.3567], ["H", 0.3333, 0.0, 0.3567], ["H", 0.1667, 0.1667, 0.3567], ["H", 0.3333, 0.5, 0.3567], ["H", 0.5, 0.8333, 0.3567], ["H", 0.5, 0.3333, 0.3567], ["H", 0.6667, 0.6667, 0.3567], ["H", 0.8333, 0.0, 0.3567], ["H", 0.6667, 0.1667, 0.3567], ["H", 0.8333, 0.5, 0.3567], ["H", 0.0, 0.8333, 0.3567], ["H", 0.0, 0.3333, 0.3567], ["Si", 0.9982, 0.496, 0.0037], ["Si", 0.1661, 0.8329, 0.9983], ["Si", 0.9943, 0.9941, 0.9982], ["Si", 0.1598, 0.3294, 0.9993], ["Si", 0.3318, 0.6673, 0.9999], ["Si", 0.3245, 0.1578, 0.999], ["Si", 0.5004, 0.4985, 0.9996], ["Si", 0.6663, 0.8296, 0.9995], ["Si", 0.5005, 0.998, 0.9985], ["Si", 0.6711, 0.3344, 0.0016], ["Si", 0.8379, 0.6607, 0.0022], ["Si", 0.8296, 0.1615, 0.0002], ["C", 0.1655, 0.6659, 0.0143], ["C", 0.3331, 0.9971, 0.0136], ["C", 0.1618, 0.1631, 0.0133], ["C", 0.3323, 0.4979, 0.013], ["C", 0.5006, 0.8316, 0.0138], ["C", 0.4979, 0.3292, 0.0126], ["C", 0.6685, 0.6633, 0.0136], ["C", 0.8306, 0.9962, 0.0141], ["C", 0.6651, 0.165, 0.014], ["C", 0.833, 0.4968, 0.0173], ["C", 0.0, 0.8312, 0.0139], ["C", 0.9965, 0.3284, 0.0152], ["Si", 0.1669, 0.6674, 0.0574], ["Si", 0.3332, 0.9992, 0.0568], ["Si", 0.1653, 0.1657, 0.0568], ["Si", 0.3331, 0.4995, 0.0569], ["Si", 0.5003, 0.8334, 0.057], ["Si", 0.4992, 0.3321, 0.0569], ["Si", 0.6671, 0.6664, 0.0573], ["Si", 0.8329, 0.9993, 0.0571], ["Si", 0.666, 0.1661, 0.0573], ["Si", 0.8331, 0.4994, 0.059], ["Si", 0.0004, 0.8334, 0.0572], ["Si", 0.9993, 0.3317, 0.0578], ["C", 0.1667, 0.5, 0.0717], ["C", 0.3333, 0.8333, 0.0717], ["C", 0.1667, 1.0, 0.0717], ["C", 0.3333, 0.3333, 0.0717], ["C", 0.5, 0.6667, 0.0717], ["C", 0.5, 0.1667, 0.0717], ["C", 0.6667, 0.5, 0.0717], ["C", 0.8333, 0.8333, 0.0717], ["C", 0.6667, 1.0, 0.0717], ["C", 0.8333, 0.3333, 0.0717], ["C", 0.0, 0.6667, 0.0717], ["C", 0.0, 0.1667, 0.0717], ["Si", 0.1667, 0.5, 0.1149], ["Si", 0.3333, 0.8333, 0.1149], ["Si", 0.1667, 1.0, 0.1149], ["Si", 0.3333, 0.3333, 0.1149], ["Si", 0.5, 0.6667, 0.1149], ["Si", 0.5, 0.1667, 0.1149], ["Si", 0.6667, 0.5, 0.1149], ["Si", 0.8333, 0.8333, 0.1149], ["Si", 0.6667, 1.0, 0.1149], ["Si", 0.8333, 0.3333, 0.1149], ["Si", 0.0, 0.6667, 0.1149], ["Si", 0.0, 0.1667, 0.1149], ["C", 0.1667, 0.6667, 0.1293], ["C", 0.3333, 0.0, 0.1293], ["C", 0.1667, 0.1667, 0.1293], ["C", 0.3333, 0.5, 0.1293], ["C", 0.5, 0.8333, 0.1293], ["C", 0.5, 0.3333, 0.1293], ["C", 0.6667, 0.6667, 0.1293], ["C", 0.8333, 0.0, 0.1293], ["C", 0.6667, 0.1667, 0.1293], ["C", 0.8333, 0.5, 0.1293], ["C", 0.0, 0.8333, 0.1293], ["C", 0.0, 0.3333, 0.1293], ["Si", 0.1667, 0.6667, 0.1724], ["Si", 0.3333, 0.0, 0.1724], ["Si", 0.1667, 0.1667, 0.1724], ["Si", 0.3333, 0.5, 0.1724], ["Si", 0.5, 0.8333, 0.1724], ["Si", 0.5, 0.3333, 0.1724], ["Si", 0.6667, 0.6667, 0.1724], ["Si", 0.8333, 0.0, 0.1724], ["Si", 0.6667, 0.1667, 0.1724], ["Si", 0.8333, 0.5, 0.1724], ["Si", 0.0, 0.8333, 0.1724], ["Si", 0.0, 0.3333, 0.1724], ["C", 1.0, 0.5, 0.1866], ["C", 0.1667, 0.8333, 0.1866], ["C", 0.0, 0.0, 0.1866], ["C", 0.1667, 0.3333, 0.1866], ["C", 0.3333, 0.6667, 0.1866], ["C", 0.3333, 0.1667, 0.1866], ["C", 0.5, 0.5, 0.1866], ["C", 0.6667, 0.8333, 0.1866], ["C", 0.5, 1.0, 0.1866], ["C", 0.6667, 0.3333, 0.1866], ["C", 0.8333, 0.6667, 0.1866], ["C", 0.8333, 0.1667, 0.1866], ["Si", 1.0, 0.5, 0.2298], ["Si", 0.1667, 0.8333, 0.2298], ["Si", 0.0, 0.0, 0.2298], ["Si", 0.1667, 0.3333, 0.2298], ["Si", 0.3333, 0.6667, 0.2298], ["Si", 0.3333, 0.1667, 0.2298], ["Si", 0.5, 0.5, 0.2298], ["Si", 0.6667, 0.8333, 0.2298], ["Si", 0.5, 1.0, 0.2298], ["Si", 0.6667, 0.3333, 0.2298], ["Si", 0.8333, 0.6667, 0.2298], ["Si", 0.8333, 0.1667, 0.2298], ["C", 0.1667, 0.6667, 0.2442], ["C", 0.3333, 0.0, 0.2442], ["C", 0.1667, 0.1667, 0.2442], ["C", 0.3333, 0.5, 0.2442], ["C", 0.5, 0.8333, 0.2442], ["C", 0.5, 0.3333, 0.2442], ["C", 0.6667, 0.6667, 0.2442], ["C", 0.8333, 0.0, 0.2442], ["C", 0.6667, 0.1667, 0.2442], ["C", 0.8333, 0.5, 0.2442], ["C", 0.0, 0.8333, 0.2442], ["C", 0.0, 0.3333, 0.2442], ["H", 0.1667, 0.6667, 0.2686], ["H", 0.3333, 0.0, 0.2686], ["H", 0.1667, 0.1667, 0.2686], ["H", 0.3333, 0.5, 0.2686], ["H", 0.5, 0.8333, 0.2686], ["H", 0.5, 0.3333, 0.2686], ["H", 0.6667, 0.6667, 0.2686], ["H", 0.8333, 0.0, 0.2686], ["H", 0.6667, 0.1667, 0.2686], ["H", 0.8333, 0.5, 0.2686], ["H", 0.0, 0.8333, 0.2686], ["H", 0.0, 0.3333, 0.2686], ["O", 0.7802, 0.4775, 0.7068], ["O", 0.0708, 0.4712, 0.7834], ["B", 0.1495, 0.8666, 0.6912], ["Tm", 0.563, 0.914, 0.6886], ["O", 0.9493, 0.6016, 0.7715], ["B", 0.7451, 0.4131, 0.9052], ["O", 0.3133, 0.1505, 0.9618], ["Tm", 0.8404, 0.8242, 0.6921], ["O", 0.5055, 0.4648, 0.7605], ["O", 0.3686, 0.3631, 0.9079], ["O", 0.7109, 0.3916, 0.8026], ["Tm", 0.6786, 0.1663, 0.762], ["O", 0.9303, 0.6906, 0.842], ["O", 0.0047, 0.4896, 0.6642], ["O", 0.491, 0.1796, 0.7551], ["O", 0.1441, 0.3389, 0.9623], ["O", 0.0015, 0.0007, 0.6627], ["O", 0.4091, 0.566, 0.7095], ["O", 0.6189, 0.7543, 0.8967], ["Tm", 0.2013, 0.5216, 0.8629], ["O", 0.2724, 0.2872, 0.7717], ["O", 0.651, 0.1334, 0.7142], ["O", 0.3728, 0.6899, 0.9009], ["O", 0.707, 0.2684, 0.8994], ["O", 0.1385, 0.0676, 0.8728], ["B", 0.7599, 0.4951, 0.6772], ["O", 0.6163, 0.5275, 0.8298], ["B", 0.4328, 0.8766, 0.7573], ["Tm", 0.9544, 0.5203, 0.8199], ["Tm", 0.4035, 0.4685, 0.8081], ["O", 0.5541, 0.0075, 0.9002], ["O", 0.4141, 0.65, 0.7885], ["O", 0.1695, 0.8372, 0.6622], ["B", 0.3805, 0.3433, 0.7494], ["O", 0.8121, 0.6276, 0.6619], ["O", 0.5561, 0.9352, 0.7757], ["O", 0.8723, 0.4852, 0.9216], ["Tm", 0.2024, 0.5386, 0.6948], ["Tm", 0.9919, 0.1571, 0.8547], ["O", 0.1404, 0.4408, 0.906], ["O", 0.3153, 0.871, 0.7716], ["Tm", 0.8638, 0.3148, 0.6981], ["Tm", 0.4858, 0.3048, 0.9368], ["O", 0.7633, 0.7369, 0.7658], ["B", 0.0027, 0.5045, 0.7581], ["B", 0.4896, 0.7215, 0.8826], ["O", 0.5043, 0.5072, 0.6644], ["O", 0.4619, 0.2848, 0.8206], ["Tm", 0.9557, 0.318, 0.929], ["Tm", 0.3289, 0.0901, 0.79], ["Tm", 0.09, 0.9544, 0.923], ["Tm", 0.766, 0.7227, 0.8597], ["Tm", 0.3466, 0.2473, 0.8675], ["Tm", 0.7117, 0.9886, 0.9282], ["Tm", 0.3154, 0.4981, 0.9344], ["Tm", 0.1494, 0.1865, 0.6927], ["B", 0.8467, 0.0066, 0.7347], ["O", 0.0973, 0.5836, 0.7328], ["Tm", 0.7344, 0.5287, 0.7529], ["O", 0.3254, 0.1739, 0.6639], ["B", 0.8511, 0.4967, 0.9543], ["O", 0.2594, 0.9601, 0.7104], ["O", 0.8433, 0.0801, 0.7598], ["O", 0.6695, 0.8188, 0.9618], ["O", 0.1835, 0.683, 0.8358], ["O", 0.8918, 0.1266, 0.9019], ["O", 0.9851, 0.3726, 0.8486], ["O", 0.9689, 0.4847, 0.9666], ["O", 0.1702, 0.841, 0.961], ["O", 0.357, 0.2864, 0.7208], ["O", 0.4679, 0.7037, 0.8517], ["B", 0.5172, 0.5616, 0.6935], ["O", 0.5084, 0.9957, 0.9612], ["O", 0.6836, 0.3598, 0.6622], ["O", 0.9742, 0.02, 0.7247], ["O", 0.354, 0.703, 0.6632], ["O", 0.4943, 0.0315, 0.6619], ["O", 0.7208, 0.9053, 0.7207], ["O", 0.0166, 0.7907, 0.7052], ["O", 0.2568, 0.3675, 0.8455], ["O", 0.677, 0.8315, 0.6616], ["O", 0.4301, 0.8183, 0.7297], ["O", 0.5083, 0.5018, 0.9612], ["Tm", 0.7167, 0.6797, 0.933], ["O", 0.6464, 0.6224, 0.7095], ["Tm", 0.3364, 0.842, 0.9308], ["Tm", 0.9088, 0.9361, 0.7932], ["O", 0.1794, 0.3541, 0.6621], ["O", 0.1036, 0.9347, 0.7847], ["O", 0.0657, 0.3151, 0.7158], ["O", 0.8209, 0.1544, 0.9629], ["O", 0.0217, 0.1575, 0.8065], ["Tm", 0.0583, 0.2809, 0.7666], ["B", 0.5671, 0.1393, 0.8976], ["B", 0.6046, 0.4001, 0.8182], ["O", 0.8876, 0.8012, 0.9038], ["O", 0.8455, 0.6283, 0.964], ["O", 0.8706, 0.3632, 0.7495], ["O", 0.8213, 0.1561, 0.6632], ["O", 0.4523, 0.1611, 0.8979], ["O", 0.7014, 0.3679, 0.9634], ["Tm", 0.46, 0.1607, 0.7016], ["O", 0.349, 0.9856, 0.8298], ["Tm", 0.1451, 0.8604, 0.8538], ["O", 0.6626, 0.4752, 0.9021], ["Tm", 0.1106, 0.7944, 0.7493], ["Tm", 0.5535, 0.7033, 0.7489], ["Tm", 0.3959, 0.8116, 0.8166], ["O", 0.8417, 0.9223, 0.8391], ["O", 0.194, 0.8534, 0.8994], ["O", 0.3281, 0.6738, 0.9626], ["O", 0.9803, 0.9776, 0.9616]]}, "definitions": "The barrier for holes is the channel's valence edge less the insulator's, and that for electrons is the insulator's conduction edge less the channel's. By our own rule, the glass's valence edge passes over one filled level for every 20 anions, which in oxides usually puts it 0.2 to 0.7 eV under the highest, and with nitrogen can put it further. Its conduction edge passes over up to as many empty levels that are spread over fewer than ten atoms.", "run_times": ["r²SCAN and HSE06 on the channel's crystal in our DFT code (8 atoms): 8 s on 16 vCPUs (Intel Xeon).", "melt, quench and vibrations of the glass with PET-MAD, 6 runs (100 atoms): 1,548 to 2,704 s each on 4 vCPUs (AMD EPYC).", "r²SCAN relaxation of the glass in our DFT code, 6 runs (100 atoms): 203 to 672 s each on 16 vCPUs (Intel Xeon).", "levels of the glass in our DFT code, once with HSE06 and twice with dielectric-dependent PBE0, 6 runs (100 atoms): 227 to 476 s each on 16 vCPUs (Intel Xeon).", "melt and quench of the insulator on the channel with PET-MAD, 10 runs (280 atoms): 1,419 to 1,628 s each on 16 vCPUs (AMD EPYC).", "r²SCAN relaxation of the stack in our DFT code, 10 runs (376 atoms): 311 to 548 s each on 16 vCPUs (Intel Xeon)."]}